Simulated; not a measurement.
{"formula": "IrPS", "space_group": "P2_13", "property": "refractive index and optical absorption", "method": {"name": "r²SCAN by independent particles, moved to HSE06's gap, without excitons, local fields, phonons or spin–orbit coupling", "program": "dft", "known_error": "In our tests on 54 crystals with direct gaps over 1.2 eV, it missed the refractive index measured below the gap by 3% on average, while Abbe numbers were about a quarter too high, and absorption near the edge was often only half the measured."}, "notes": ["If p, d or f levels of Ir form a band edge, spin–orbit coupling mixes them, which can brighten a weak or forbidden transition, though not one that parity forbids.", "If this gap lies between the filled and the empty d levels of Ir, excitations within that shell can absorb light far below it.", "The onsets share the error of HSE06's gap. In our tests on nine compounds of Pd, Pt or Ir without moments, none an oxide, fluoride or chloride, HSE06 missed the measured gap by 0.3 eV on average, either way.", "Coordinates of k are in the reciprocal axes of the conventional cell.", "The remaining notes are on the crystal's structure and ground state.", "The gap in r²SCAN is typically 20 to 30% too narrow, by our tests."], "caution": "Some of these results are doubtful; see the notes after them.", "values": {"refractive_index_at_long_wavelengths": 3.47, "electronic_permittivity": 12.0, "refractive_index_at_589_nm": 3.78, "abbe_number": 9.7, "onset_of_direct_absorption_at_1_per_μm_eV": 3.2, "onset_above_band_gap_eV": 0.49, "onset_of_direct_absorption_at_10_per_μm_eV": 3.32, "direct_absorption_at_589_nm_per_μm": 0, "efficiency_of_an_ideal_solar_cell_0.5_μm_thick_by_direct_absorption_percent": 2.3}, "structure": {"cell": {"a": 5.667}, "sites": [["Ir", "4a", 0.2562, 0.2562, 0.2562], ["P", "4a", 0.8616, 0.8616, 0.8616], ["S", "4a", 0.64, 0.64, 0.64]], "relaxed_in": "r²SCAN", "starting_structure": "a calculated one from the Materials Project"}, "ground_state": {"method": "r²SCAN", "program": "dft", "energy_above_hull_meV_per_atom": 14, "magnetic_order": "none"}, "notes_on_the_results": {"notes": ["Every transition is moved up by 0.56 eV, which makes the least direct gap 3.18 eV, as in HSE06. The band gap in HSE06 is 2.71 eV, and without phonons nothing is absorbed between the two.", "The transition across r²SCAN's least direct gap, at a point near k = (0.42, 0.35, 0), is weak: its Kane energy 2|p|²/m is 0.18 eV, as a mean over polarisations. The first transition at that point whose mean Kane energy is 1 eV or more lies 0.16 eV higher.", "Up to 10 eV, the mean ε₂, smoothed, has a peak of 23 at 4.5 eV.", "Sunlight (AM1.5G) offers 3.9 mA/cm² above the band gap of 2.71 eV, of which a film 500 nm thick on a mirror, with no reflection at its front, absorbs 1.1 by direct transitions. With only the radiative loss of a perfect absorber with that gap, a film's efficiency would be 2.3%. With so indirect a gap a real film also absorbs with a phonon's help, as silicon does, and could be far more efficient.", "Spin–orbit coupling, which is left out, narrows the least direct gap by 0.08 eV, and may move the onsets by as much.", "The remaining notes are on the crystal's structure and ground state.", "The crystal lies 14 meV per atom above another structure of this formula, one built by analogy with a form of IrSbS, in space group Pca2_1."]}, "run_times": {"this_property": ["HSE06 single point with band energies (12 atoms, 54 k-points, bands at 7 k-points): 35 s on 16 vCPUs (AMD EPYC).", "r²SCAN single point with independent-particle optics, 2 runs (12 atoms, 5×5×5 k-mesh): 12 s (1 k-point for the optics, 40 empty bands) and 2.1 min (59 empty bands) on 4 vCPUs (AMD EPYC).", "Together these used 18 vCPU-minutes."]}}